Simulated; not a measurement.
{"formula": "C9H8Cl3NO2", "space_group": "P-1", "property": "spin–orbit splittings at the band edges", "method": {"name": "r²SCAN with spin–orbit coupling", "program": "dft", "known_error": "In our tests on 11 semiconductors with no atom heavier than tellurium, r²SCAN's split-off energies were typically 5% under the measured ones (in Carrier and Wei, arXiv:cond-mat/0403409), while its gaps are usually too narrow, and its spin splittings have had only one test against measurement (Sakano et al., arXiv:1205.3005)."}, "notes": ["The bands, and so the gap, were made self-consistent with spin–orbit coupling, with no atom moved.", "The crystal has an inversion, which with time reversal keeps every level twofold, so no band's spins are split.", "Coordinates of k are in the reciprocal axes of the conventional cell.", "The remaining notes are on the crystal's structure and ground state.", "In a crystal of molecules, the gap in r²SCAN+rVV10 was typically 35 to 45% narrower than by G₀W₀ in our tests."], "values": {"r²SCAN_gap_without_the_coupling_eV": 3.17, "r²SCAN_gap_with_the_coupling_eV": 3.17, "valence_top_at": "zone-boundary point k = (0.5, 0, 0)", "conduction_bottom_at": "near k = (−0.54, 0.33, 0.25)", "valence_spin_splitting_meV": 0, "valence_spin_splitting_coefficient_α_eV_Å": 0, "conduction_spin_splitting_meV": 0, "conduction_spin_splitting_coefficient_α_eV_Å": 0}, "structure": {"cell": {"a": 7.25, "b": 7.055, "c": 10.775, "alpha": 98.33, "beta": 104.84, "gamma": 101.5}, "sites": [["C", "2i", -0.0033, 0.2467, 0.2935], ["C", "2i", 0.0599, 0.7729, 0.978], ["C", "2i", 0.1269, 0.3001, 0.1113], ["C", "2i", 0.1549, 0.3108, 0.2448], ["C", "2i", 0.1908, 0.8249, 0.799], ["C", "2i", 0.1833, 0.3224, 0.6586], ["C", "2i", 0.2192, 0.834, 0.9315], ["C", "2i", 0.2083, 0.3179, 0.5217], ["C", "2i", 0.3367, 0.1763, 0.504], ["H", "2i", 0.091, 0.8244, 0.5501], ["H", "2i", 0.0905, 0.4214, 0.6751], ["H", "2i", 0.1127, 0.1752, 0.6672], ["H", "2i", 0.2873, 0.4649, 0.5169], ["H", "2i", 0.3024, 0.3713, 0.3106], ["H", "2i", 0.3253, 0.3746, 0.7338], ["H", "2i", 0.3652, 0.8877, 1.0001], ["H", "2i", 0.3966, 0.8459, 0.4474], ["O", "2i", 0.2675, 0.0006, 0.4511], ["O", "2i", 0.4749, 0.7422, 0.4438], ["N", "2i", 0.0186, 0.2598, 0.425], ["Cl", "2i", 0.0995, 0.7909, 0.1442], ["Cl", "2i", 0.3282, 0.3791, 0.0576], ["Cl", "2i", 0.3945, 0.9019, 0.7454]], "relaxed_in": "r²SCAN+rVV10", "starting_structure": "a measured one from the Crystallography Open Database"}, "ground_state": {"method": "r²SCAN+rVV10", "program": "dft", "energy_above_hull_meV_per_atom": 244, "magnetic_order": "none"}, "notes_on_the_results": {"notes": ["Without the coupling, neither edge is a threefold level that lies clear of the other bands, so no split-off energy is given.", "The remaining notes are on the crystal's structure and ground state.", "Its volume ends 7% smaller than in the measured structure from which it began. The calculation leaves out thermal and zero-point expansion."]}, "run_times": {"this_property": ["r²SCAN single point, 2 runs (46 atoms): 12 s (24 k-points) and 27 s (80 k-points) on 16 vCPUs (Intel Xeon).", "r²SCAN single point with band energies, 3 runs (46 atoms, 24 k-points): from 24 s (bands at 45 k-points) to 32 s (bands at 75 k-points) on 16 vCPUs (Intel Xeon), summing to 84 s.", "r²SCAN+SOC single point with band energies (46 atoms, 24 k-points, with a search for the band edges over many further k-points): 45 s on 16 vCPUs (Intel Xeon).", "Together these used 45 vCPU-minutes."]}}